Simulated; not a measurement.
{"formula": "VO(PO4)", "space_group": "P4/n", "property": "band gap", "method": {"name": "HSE06, without phonons or spin–orbit coupling, but for the values that name the coupling", "program": "dft", "known_error": "In our tests on 25 oxides of early transition metals to which it gave 2 to 4 eV, HSE06 missed the measured gap, mostly an edge of absorption, by 0.4 eV on average, and was usually too wide."}, "notes": ["HSE06's band edges were sought on its k-mesh, at points where the ground state's bands lie at or near their edges, and where its own levels pointed to a narrower gap. So a place that symmetry doesn't fix is usually taken from those bands, and is only rough.", "Coordinates of k are in the reciprocal axes of the conventional cell."], "values": {"band_gap_eV": 3.65, "gap_type": "indirect", "valence_top_at": "near k = (0.08, 0.4, 0.5)", "conduction_bottom_at": "Z", "least_direct_gap_eV": 3.72, "least_direct_gap_at": "near k = (0.17, 0.08, 0.4)", "band_gap_with_spin_orbit_eV": 3.65}, "structure": {"origin_choice": 2, "cell": {"a": 6.006, "c": 4.243}, "sites": [["V", "2c", 0.25, 0.25, 0.2958], ["P", "2a", 0.25, 0.75, 0], ["O", "2c", 0.25, 0.25, 0.6671], ["O", "8g", 0.05, 0.6961, 0.7903]], "relaxed_in": "r²SCAN+rVV10", "starting_structure": "a calculated one from the Materials Project"}, "ground_state": {"method": "r²SCAN+rVV10", "program": "dft", "energy_above_hull_meV_per_atom": 0, "band_gap_eV": 2.33, "magnetic_order": "none"}, "notes_on_the_results": {"notes": ["Spin–orbit coupling doesn't change the gap in r²SCAN on this structure, and so is taken not to change HSE06's.", "The remaining notes are on the crystal's structure and ground state.", "The crystal's relaxation began in space group P-1 with 14 atoms in the primitive cell, and ended within 0.03 Å of the higher symmetry of space group P4/n."]}, "run_times": {"this_property": ["HSE06 single point with band energies (14 atoms, 54 k-points, bands at 7 k-points): 11 s on 16 vCPUs (AMD EPYC).", "r²SCAN single point, 2 runs (14 atoms): 5 s (216 k-points) and 6 s (54 k-points) on 4 vCPUs.", "r²SCAN single point with band energies, 3 runs (14 atoms, 54 k-points): from 6 s (bands at 18 k-points) to 12 s (bands at 68 k-points) on 4 vCPUs (Intel Xeon), summing to 28 s.", "r²SCAN+SOC single point with band energies (14 atoms, 54 k-points, with a search for the band edges over many further k-points): 6 s on 16 vCPUs (AMD EPYC).", "Together these used 7.1 vCPU-minutes.", "Of these, the runs added for a study of the band edges with spin–orbit coupling (methods run: r²SCAN, r²SCAN+SOC) used 4.2 vCPU-minutes.", "A calculation may also rest on runs that weren't added for it."]}}